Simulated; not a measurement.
{"formula": "ZnGeTeO6", "space_group": "P312", "property": "effective masses", "method": {"name": "r²SCAN without spin–orbit coupling or phonons, as the bare bands' conductivity masses, averaged over each edge's carriers at 300 K", "program": "The DFT code and BoltzTraP2 26.3.1", "known_error": "We have no test on bands as narrow as its holes', whose masses depend strongly on the functional, and whose real carriers often hop as small polarons, while in our tests the electrons' masses of 12 semiconductors were 8% off HSE06's."}, "notes": ["A carrier's mass is the harmonic mean over directions.", "The distance to the next band is the least at one k-point, among the states within 0.1 eV of the edge.", "Coordinates of k are in the reciprocal axes of the conventional cell.", "The remaining notes are on the crystal's structure and ground state.", "The gap in r²SCAN is typically 20 to 30% too narrow, by our tests."], "structure": {"cell": {"a": 4.981, "c": 4.516}, "sites": [["Zn", "1a", 0, 0, 0], ["Ge", "1d", "1/3", "2/3", 0.5], ["Te", "1f", "2/3", "1/3", 0.5], ["O", "6l", 0.0047, 0.3598, 0.7306]], "relaxed_in": "r²SCAN", "starting_structure": "a calculated one, made by putting other elements into a structure from the Materials Project or the Crystallography Open Database and relaxing it with the learned potential PET-OMat"}, "values": {"electron_mass_mₑ": 0.29, "electron_masses_by_direction_mₑ": {"in the ab plane": 0.28, "along c": 0.33}, "electron_density_of_states_mass_mₑ": 0.29, "effective_density_of_conduction_states_at_300_K_per_cm3": 3.9e+18, "conduction_bottom_at": "Γ", "distance_to_the_next_conduction_band_eV": 3.75, "hole_mass_mₑ": 3.8, "hole_masses_by_direction_mₑ": {"in the ab plane": 14, "along c": 1.5}, "hole_density_of_states_mass_mₑ": 13, "effective_density_of_valence_states_at_300_K_per_cm3": 1.1e+21, "valence_top_at": "near k = (0.67, −0.33, 0.33)", "distance_to_the_next_valence_band_eV": 0.13}, "ground_state": {"method": "r²SCAN", "program": "dft", "energy_above_hull_meV_per_atom": 9, "magnetic_order": "none"}, "run_times": {"this_property": ["r²SCAN single point with band energies, 2 runs (9 atoms, 5×5×5 k-mesh): 9 s (bands at 88 k-points) and 21 s (bands at 259 k-points) on 4 vCPUs (AMD EPYC).", "r²SCAN single point with band energies, 3 runs (9 atoms, 5×5×5 k-mesh): from 8 s to 13 s (both of those: bands at 320 k-points) on 16 vCPUs (AMD EPYC), summing to 30 s.", "BoltzTraP2, band interpolation and Boltzmann transport (9 atoms, 6 bands, 599 irreducible k-points): 14 s on 4 vCPUs (Intel Xeon).", "Together these used 11 vCPU-minutes."]}}